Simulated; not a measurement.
{"formula": "K2Na3P3O10", "space_group": "C2/c", "property": "lattice thermal conductivity", "of": {"temperature_K": 600}, "method": {"name": "the phonons' Boltzmann equation with three-phonon, four-phonon and isotope scattering, and wave-like tunnelling between branches, on forces from r²SCAN", "program": "The DFT code, phono3py 4.13 and FourPhonon 1.3, with our own scripts for the force constants", "known_error": "In our tests near 300 K, some in PBEsol, crystals that were too anharmonic for this method or had imaginary modes came out at 0.3 to 4 times the measured value."}, "notes": ["An element's sites are numbered in the order in which the structure lists them.", "Wavevectors q are in the reciprocal axes of the conventional cell.", "The remaining notes are on the crystal's structure and ground state.", "The gap in r²SCAN is typically 20 to 30% too narrow, by our tests."], "caution": "Some of these results are doubtful; see the notes after them.", "values": {"conductivity_W_per_m_K": null}, "structure": {"cell": {"a": 9.813, "b": 5.587, "c": 18.608, "beta": 96.16}, "sites": [["K", "8f", 0.0946, 0.2235, 0.5774], ["Na", "4c", 0.25, 0.25, 0], ["Na", "8f", 0.2193, 0.1885, 0.8297], ["P", "4e", 0, 0.4044, 0.25], ["P", "8f", 0.0677, 0.2743, 0.399], ["O", "8f", 0.0457, 0.211, 0.3116], ["O", "8f", 0.0749, 0.2817, 0.0768], ["O", "8f", 0.1218, 0.4562, 0.7308], ["O", "8f", 0.1429, 0.4888, 0.9054], ["O", "8f", 0.1516, 0.062, 0.4288]], "relaxed_in": "r²SCAN", "starting_structure": "a measured one from the Crystallography Open Database"}, "ground_state": {"method": "r²SCAN", "program": "dft", "energy_above_hull_meV_per_atom": 0, "magnetic_order": "none"}, "notes_on_the_results": {"notes": ["The conductivity isn't settled, since the calculation gives its phonons a mean width of 13.7% of their frequencies, which is too wide for the method, whose limit is 8%. That width may be the method's error, since the crystal has stiff bonds, with phonons up to 1237 cm⁻¹, and where such bonds swing, as in a molecular ion, this method can overstate four-phonon scattering. Without four-phonon scattering, whose calculated rates are unsure once they are so high, the mean width would be 5.8%. The fitted force constants give no imaginary phonon.", "The mesh of phonons is too coarse for it. The solution itself came to 0.77 W/(m K), as a mean over directions. That and the figures below may be far off, and count as no values. In our tests, crystals that were too anharmonic mostly came out at 0.4 to 0.9 times their measured conductivities, but CuI at 4 times. The force constants were fitted to the forces in 70 randomly displaced supercells, with Born charges found by perturbation theory with r²SCAN.", "By direction, the solution came to 0.73 W/(m K) along a, 0.73 along b and 0.84 along c.", "The heat capacity is 2.60 MJ/(m³ K). In displacements as large as classical thermal motion's, the cubic forces are 21% of the harmonic ones. The strongest bonds set that figure, which says little of a loosely held atom. Over all the modes, most of which carry little heat, the phonons' widths are on average 13.7% of their frequencies, and would be 5.8% without four-phonon scattering. Four-phonon collisions make 34% of the scattering of those that carry the heat.", "Half of the heat is carried by phonons below 58 cm⁻¹, and nine tenths below 548, in a spectrum that reaches 1237 and whose widest gap runs from 751 to 862. Half is carried by free paths of over 1.9 nm, in modes that hold 0.86% of the heat capacity. Half is carried by phonons that are faster than 2.7 km/s, and half by those that live longer than 0.71 ps. These medians follow whichever modes still carry the heat, so more scattering can raise them.", "By frequency, in steps of 100 cm⁻¹ from zero, the shares of the heat are 71, 10, 4, 0, 2, 5, 0, 1, 2 and 2%, with 3% above 1000. By branch, counted from the lowest at each wavevector, the first 6 carry 17, 22, 6, 7, 8 and 2%, and the other 102 together 39%.", "These are the 8 modes with the largest shares of the heat on this mesh of 126 wavevectors, each with its number of equivalent wavevectors, its frequency, speed and lifetime, and their joint share: branch 2 at q = (0, 1/7, 1/3), ×4, 37 cm⁻¹, 3.6 km/s, 2.7 ps, 4.9%; branch 5 at q = (0, 0, 1/3), ×2, 36 cm⁻¹, 5.3 km/s, 2.2 ps, 3.4%; branch 1 at q = (0, 1/7, 1/3), ×4, 32 cm⁻¹, 3.1 km/s, 2.1 ps, 2.9%; branch 2 at q = (0, 1/7, 0), ×2, 28 cm⁻¹, 3.2 km/s, 3.1 ps, 2.8%; branch 2 at q = (0, 0, 1/3), ×2, 16 cm⁻¹, 2.9 km/s, 5.0 ps, 2.3%; branch 3 at q = (0, 1/7, 0), ×2, 45 cm⁻¹, 4.3 km/s, 1.4 ps, 2.2%; branch 2 at q = (1/3, 1/7, −1/3), ×4, 50 cm⁻¹, 3.0 km/s, 1.4 ps, 2.1%; branch 2 at q = (1/3, 1/7, 0), ×4, 47 cm⁻¹, 3.0 km/s, 1.2 ps, 1.8%. The modes nearest Γ also stand for the longer waves that the mesh misses, so their shares, and those of the lowest frequencies, depend on the mesh. The four-phonon rates are sampled at random, so the lifetime and share of a mode that is scattered mostly that way can be far off.", "It would be 30% higher without four-phonon scattering, the same with one isotope of each element, and the same by relaxation times. Tunnelling between modes gives 64% of it, or 0.49 W/(m K), which is left out of the shares of the heat above. Our own correction for the longest sound waves, which phono3py's mesh samples poorly, gives 5% of the conductivity. In grains of 100 nm, whose walls scatter every phonon, it is 0.76 W/(m K), or 99% as much. That includes 0.49 W/(m K) of tunnelling, which was calculated again with the walls' scattering added to the modes' widths. Of the heat in those grains, tunnelling aside, half is carried below 60 cm⁻¹ and nine tenths below 555, and the lowest three branches carry 44%. With tunnelling, the conductivity within such a grain is 0.72 W/(m K) along a, 0.72 along b and 0.83 along c. Tunnelling isn't calculated again for the mean values without four-phonon scattering and with one isotope of each element, but is held at 0.49 W/(m K).", "By the fitted force constants, the lowest optical mode at Γ is 37 cm⁻¹, moving the atoms mostly along b, with 39% of its kinetic energy on O (14% on O5 and 10% on O4), 25% on K, 18% on Na (11% on Na2) and 18% on P (17% on P2); and the lowest mode of the waves that double the cell, at q = (0, 0, 1/2), is 23 cm⁻¹, moving the atoms mostly along b, with 40% of its kinetic energy on O, 22% on P (16% on P2), 21% on K and 17% on Na (11% on Na2). Under 40 cm⁻¹ the fit can be off by tens of cm⁻¹, and can hide a weak instability. A mode can be low because its atoms are heavy, so these shares needn't show which atom is held most loosely.", "At 600 K its phonons are strongly damped. Heat then also shifts their frequencies, which is left out, and can change the value by a third or more. The widths and the four-phonon share may be too high, and the conductivity too low, since the crystal has stiff bonds, with phonons up to 1237 cm⁻¹, and where such bonds swing, as in a molecular ion, this method can overstate four-phonon scattering.", "A separate calculation of its harmonic spectrum, by frozen waves, found no imaginary mode at its own wavevectors."]}, "run_times": {"this_property": ["Drawing of randomly displaced supercells: 6 s on 4 vCPUs (Intel Xeon).", "r²SCAN single point, 74 runs: from 7 s (108 atoms, 4 k-points) to 38 s (180 atoms, 4 k-points) on 16 vCPUs, summing to 24 min.", "r²SCAN DFPT permittivity and Born charges with their ground state (36 atoms, 24 k-points, further k-points of its own for the field's response): 33 s on 16 vCPUs (AMD EPYC).", "phono3py and FourPhonon, phonon Boltzmann transport with three-phonon scattering and randomly sampled four-phonon processes, after a fit of force constants to given forces (36 atoms, 126 three-phonon q-points): 14 min on 16 vCPUs (AMD EPYC).", "Together these used 10 vCPU-hours."]}}